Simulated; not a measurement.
{"formula": "PbSn2As2", "space_group": "R-3m", "property": "relaxed structure and formation energy", "method": {"name": "r²SCAN+rVV10", "program": "dft"}, "notes": ["A learned potential took the relaxation's first steps, and DFT finished it. No distortion of lower symmetry was looked for, except any that an order of spins or orbitals brings, so the crystal may be unstable against one.", "The values with spin–orbit coupling rest on a further run, with no atom moved. All the others leave it out. In our tests on four compounds of Pb, formation energies lay 0.12 eV per atom below measured enthalpies on average without the coupling, and 0.03 below with it.", "The hull is built from a list of measured and predicted phases of these elements, in the same method. Most of those were relaxed by a learned potential and then loosely by DFT, which in a few left the potential's cell as it was.", "Without spin–orbit coupling, which lowers free atoms of Tl, Pb, Bi and Po, the cohesive energy is too high.", "The states at the Fermi level are averaged over about 0.1 eV.", "Our list of phases has no other structure of this formula, so none was compared."], "values": {"formation_energy_eV_per_atom": -0.105, "energy_above_hull_meV_per_atom": 0, "cohesive_energy_eV_per_atom": 3.34, "band_gap_eV": 0.0, "states_at_fermi_level_per_eV_per_atom": 0.26, "unenhanced_sommerfeld_coefficient_mJ_per_K2_per_mol_of_atoms": 0.61, "density_g_per_cm3": 7.51, "volume_Å3_per_atom": 26.27, "magnetic_order": "none", "formation_energy_with_spin_orbit_eV_per_atom": -0.082, "band_gap_with_spin_orbit_eV": 0.0, "states_at_fermi_level_with_spin_orbit_per_eV_per_atom": 0.3, "dimensions_of_bonding": 3, "is_polar": false, "nearest_neighbours_Å": {"Sn–As": 2.77, "Pb–As": 3.06}, "neighbours": {"Pb": "6 As at 3.06 Å [PbAs₆ octahedron, angles 85 to 95°]", "Sn": "3 As at 2.77 Å and 3 Sn at 3.25 Å", "As": "3 Sn at 2.77 Å and 3 Pb at 3.06 Å"}, "lowest_mixture_of_other_formulas": [{"formula": "Sn4As3", "space_group": "R-3m", "share_of_atoms": 0.622, "formation_energy_eV_per_atom": -0.087, "structure_is_from": "the Materials Project"}, {"formula": "Pb3As2", "space_group": "R-3m", "share_of_atoms": 0.333, "formation_energy_eV_per_atom": -0.105, "structure_is_from": "Alexandria"}, {"formula": "Sn", "share_of_atoms": 0.044}], "energy_above_that_mixture_meV_per_atom": -16}, "structure": {"cell": {"a": 4.135, "c": 26.61}, "sites": [["Pb", "3a", 0, 0, 0], ["Sn", "6c", 0, 0, 0.2081], ["As", "6c", 0, 0, 0.4055]], "relaxed_in": "r²SCAN+rVV10", "before_relaxation": {"source": "a calculated one from the Alexandria database", "space_group": "R-3m", "cell": {"a": 4.236, "c": 26.477}, "sites": [["Pb", "3a", 0, 0, 0], ["Sn", "6c", 0, 0, 0.2095], ["As", "6c", 0, 0, 0.4046]]}}, "notes_on_the_results": {"notes": ["Through its 6 As, Pb shares edges with 6 Pb and 6 Sn, and corners with 6 Sn. Through its 3 As, Sn shares edges with 3 Pb, and corners with 3 Pb and 6 Sn (Sn–As–Sn 96°).", "The formation energy is relative to fcc Pb, grey Sn and grey As.", "The relaxed crystal is itself among the listed phases, one from Alexandria.", "No moments survive from a start with parallel spins.", "Its electrons could fill whole bands, but these overlap the next by at least 1.34 eV."], "on_the_method": {"known_error": "On compounds with a large volume per atom in our tests, it missed measured formation enthalpies by 0.06 eV per atom and volumes by 1.7% on average. Its competing phases and elements may have used any of our builds. Put on one zero, their energies agreed within 0.13 meV per atom in nine of ten, but about one magnetic run in fifty ended in another state."}}, "run_times": {"relaxation_and_ground_state": ["The learned potential PET-MAD, first guess at the structure, which DFT may not use (5 atoms): 13 s on 4 vCPUs (AMD EPYC).", "r²SCAN+rVV10 single point, 3 runs (5 atoms): from 8 s (338 k-points, light settings) to 10 s (338 k-points, spin-polarised, light settings) on 4 vCPUs, summing to 27 s.", "r²SCAN+rVV10 relaxation, 2 runs (5 atoms, 6 steps): 10 s (338 k-points) and 27 s (722 k-points) on 4 vCPUs.", "r²SCAN+rVV10 single point with band energies (5 atoms, 432 k-points, bands at 208 k-points): 25 s on 4 vCPUs (Intel Xeon Platinum 8375C).", "r²SCAN+rVV10 single point with density of states (5 atoms, 196 k-points, 1,568-point k-mesh for the density of states): 11 s on 4 vCPUs (Intel Xeon 6975P-C).", "r²SCAN+rVV10+SOC single point with density of states (5 atoms, 196 k-points, 1,568-point k-mesh for the density of states): 4 s on one H100 GPU.", "Together these used 7.5 vCPU-minutes and 4 s of an H100."]}}